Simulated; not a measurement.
{"formula": "BaGaAl", "space_group": "C2", "property": "relaxed structure and formation energy", "method": {"name": "r²SCAN", "program": "dft", "known_error": "On alloys and other crystals with few anions or none in our tests, it missed measured formation enthalpies by 0.05 eV per atom and volumes by 1.5% on average. Its competing phases and elements may have used any of our builds. Put on one zero, their energies agreed within 0.13 meV per atom in nine of ten, but about one magnetic run in fifty ended in another state."}, "notes": ["A learned potential took the relaxation's first steps, and DFT finished it. No distortion of lower symmetry was looked for, except any that an order of spins or orbitals brings, so the crystal may be unstable against one.", "The hull is built from a list of measured and predicted phases of these elements, in the same method. Most of those were relaxed by a learned potential and then loosely by DFT, which in a few left the potential's cell as it was.", "The states at the Fermi level are averaged over about 0.1 eV.", "A label such as Ba1 counts that element's sites, in the structure's order.", "The formation energy is relative to bcc Ba, α-Ga and fcc Al."], "values": {"formation_energy_eV_per_atom": -0.403, "energy_above_hull_meV_per_atom": 55, "cohesive_energy_eV_per_atom": 3.23, "band_gap_eV": 0.0, "states_at_fermi_level_per_eV_per_atom": 0.27, "unenhanced_sommerfeld_coefficient_mJ_per_K2_per_mol_of_atoms": 0.64, "density_g_per_cm3": 4.4, "volume_Å3_per_atom": 29.42, "magnetic_order": "none", "dimensions_of_bonding": 3, "is_polar": true, "nearest_neighbours_Å": {"Ga–Al": 2.54, "Ba–Ga": 3.35, "Ba–Al": 3.42}, "neighbours": {"Ba1": "6 Al (2 at 3.42, 2 at 3.61 and 2 at 4.01 Å), 4 Ga (2 at 3.59 and 2 at 3.71 Å) and 2 Ba at 4.01 Å", "Ba2": "6 Ga (2 at 3.35, 2 at 3.67 and 2 at 3.94 Å), 6 Al (2 at 3.64, 2 at 3.75 and 2 at 4.00 Å) and 2 Ba at 4.01 Å", "Ga": "3 Al (1 at 2.54, 1 at 2.56 and 1 at 3.00 Å), 1 Ga at 2.63 Å and 5 Ba at 3.35 to 3.94 Å", "Al": "3 Ga (1 at 2.54, 1 at 2.56 and 1 at 3.00 Å), 1 Al at 2.61 Å and 6 Ba at 3.42 to 4.01 Å"}, "lowest_mixture_of_other_formulas": [{"formula": "Ba3Ga2Al3", "space_group": "P6_3/mmc", "share_of_atoms": 0.593, "formation_energy_eV_per_atom": -0.426, "structure_is_from": "the Materials Project"}, {"formula": "BaGa2", "space_group": "P6/mmm", "share_of_atoms": 0.222, "formation_energy_eV_per_atom": -0.577, "structure_is_from": "the Materials Project"}, {"formula": "BaGaAl3", "space_group": "I4mm", "share_of_atoms": 0.185, "formation_energy_eV_per_atom": -0.362, "structure_is_from": "Alexandria"}], "energy_above_that_mixture_meV_per_atom": 44}, "structure": {"cell": {"a": 8.238, "b": 10.431, "c": 4.492, "beta": 113.86}, "sites": [["Ba", "2a", 0, 0, 0], ["Ba", "2b", 0, 0.3812, 0.5], ["Ga", "4c", 0.1622, 0.6277, 0.2279], ["Al", "4c", 0.1605, 0.7435, 0.7285]], "relaxed_in": "r²SCAN", "before_relaxation": {"source": "a calculated one from the Alexandria database", "space_group": "C2", "cell": {"a": 8.355, "b": 10.329, "c": 4.525, "beta": 114.46}, "sites": [["Ba", "2a", 0, 0, 0], ["Ba", "2b", 0, 0.3808, 0.5], ["Ga", "4c", 0.1658, 0.6254, 0.2252], ["Al", "4c", 0.1631, 0.7469, 0.7245]]}}, "notes_on_the_results": {"notes": ["The crystal lies 55 meV per atom above another structure of this formula, one from Alexandria in space group P4/nmm. That structure has a formation energy of −0.458 eV per atom and 28.0 Å³ per atom, and is listed with 6 atoms in its primitive cell. On its own mesh of k-points, that structure's gap is zero in r²SCAN.", "No moments survive from a start with parallel spins.", "Its electrons could fill whole bands, but these overlap the next by at least 1.10 eV."]}, "run_times": {"relaxation_and_ground_state": ["The learned potential PET-MAD, first guess at the structure, which DFT may not use (6 atoms): 11 s on 4 vCPUs (AMD EPYC).", "r²SCAN single point, 4 runs (6 atoms): from 19 s (200 k-points, light settings) to 45 s (528 k-points) on 4 vCPUs (Intel Xeon), summing to 2.4 min.", "r²SCAN relaxation (6 atoms, 245 k-points, 6 steps): 15 s on 16 vCPUs (Intel Xeon).", "r²SCAN single point with band energies (6 atoms, 288 k-points, bands at 374 k-points): 16 s on 16 vCPUs (Intel Xeon).", "Together these used 19 vCPU-minutes."]}}